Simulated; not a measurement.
{"formula": "Y2IrIn8", "space_group": "P4/mmm", "property": "Bader charges", "method": {"name": "r²SCAN, with Bader's analysis of the density", "program": "our DFT code", "known_error": "In our tests on over 100 crystals, our DFT code's and VASP's mean charges of an element differed by 0.01 e in the median, and by about 0.3 e at most, in perchlorates, where our DFT code's match a calculation with all the electrons."}, "notes": ["Sites are numbered by element in the order of the structure's list, and are given only where an element's atoms differ by 0.05 e or more.", "A Bader charge is not an oxidation state: in a salt it's usually smaller, and in an alloy it also counts how the atoms share the space.", "Our own script averages the atoms' charges, and gives any maximum of the density on a bond between two like atoms of a non-metal or metalloid to those atoms.", "Electrons between the atoms, as in an electride, count as an atom's unless the density has a maximum there.", "The values leave out spin–orbit coupling."], "structure": {"cell": {"a": 4.624, "c": 12.094}, "sites": [["Y", "2g", 0, 0, 0.308], ["Ir", "1a", 0, 0, 0], ["In", "2e", 0, 0.5, 0.5], ["In", "2h", 0.5, 0.5, 0.3074], ["In", "4i", 0, 0.5, 0.1229]], "relaxed_in": "r²SCAN", "starting_structure": "a calculated one, made by putting other elements into a structure from the Materials Project or the Crystallography Open Database and relaxing it with the learned potential PET-OMat"}, "values": {"mean_charges_e": {"Y": 1.47, "Ir": -1.37, "In": -0.2}, "charges_of_unlike_sites_e": {"In1": -0.48, "In2": -0.52, "In3": 0.11}, "mean_basin_volumes_Å3": {"Y": 17.1, "Ir": 24.6, "In": 25.0}}, "ground_state": {"method": "r²SCAN", "program": "our DFT code", "energy_above_hull_meV_per_atom": 0, "magnetic_order": "none"}, "run_times": {"this_property": ["Our DFT code, r²SCAN single point with Bader charges (11 atoms, 324 k-points): 34 s on 4 vCPUs (AMD EPYC)."]}}